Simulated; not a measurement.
{"formula": "EuZn2Ge2", "space_group": "P4/nmm", "property": "magnetic moments under pressure", "method": {"name": "r²SCAN, from cells of slightly less and more volume with the shape and atoms relaxed, at 0 K", "program": "dft", "known_error": "In our tests of r²SCAN on three strongly magnetic metals, the net moment's fall with pressure was within 12% of the measured one in two of them, but three times too small in YFe₂, and in 29 crystals whose d ln m/d ln V was 1 or more, another meta-GGA found no magnetic order in half, and typically differed by a factor of two in the rest."}, "notes": ["The remaining notes are on the crystal's structure and ground state.", "r²SCAN puts Eu's filled 4f levels too high, which narrows the gap of a compound of divalent Eu or closes it, and its volume can be 5% too small.", "r²SCAN can choose the wrong magnetic order in a metal."], "caution": "The crystal's structure or ground state is in some doubt; see the notes after the results.", "values": {"log_moment_slope_with_log_volume": 0.02, "hydrostatic_bulk_modulus_GPa": 70.2}, "structure": {"origin_choice": 2, "cell": {"a": 4.313, "c": 10.484}, "sites": [["Eu", "2c", 0.25, 0.25, 0.2502], ["Zn", "2a", 0.75, 0.25, 0], ["Zn", "2c", 0.25, 0.25, 0.6328], ["Ge", "2b", 0.75, 0.25, 0.5], ["Ge", "2c", 0.25, 0.25, 0.8649]], "relaxed_in": "r²SCAN", "starting_structure": "a calculated one from the Materials Project"}, "ground_state": {"method": "r²SCAN", "program": "dft", "energy_above_hull_meV_per_atom": 0, "magnetic_order": "antiferromagnetic", "kind_of_order_is_decided_in_this_method": false}, "notes_on_the_results": {"notes": ["With 2% less and more volume (steps of 0.02 in ln V), and the shape and atoms relaxed, in the same magnetic order, the pressure changes by +1.47 and −1.34 GPa, which is a bulk modulus of 70.2 GPa. Each 1% of volume changes a by 0.35% and c by 0.30%.", "The integral of the spin density's size, which is 1.43 μB per atom, changes by −0.03% when squeezed and by +0.03% when stretched, so d ln m/d ln V is 0.02.", "The remaining notes are on the crystal's structure and ground state.", "The magnetic order is undecided, since the lowest states are too close to rank with confidence."]}, "run_times": {"this_property": ["r²SCAN relaxation in a fixed cell, 7 runs (20 atoms, 256 k-points, spin-polarised): from 51 s (2 steps) to 2.9 min (4 steps) on 16 vCPUs (AMD EPYC), summing to 9.5 min."]}}